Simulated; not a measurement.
{"formula": "BaAu9Zn3", "space_group": "C2/m", "property": "Mössbauer parameters", "of": {"nucleus": "197Au"}, "method": {"name": "r²SCAN", "program": "dft", "known_error": "Those of linear gold(I) were 11 to 38% too small, and those of square-planar gold(III) up to 1.9 mm/s off, most of all where the measured one is near zero."}, "notes": ["Spin–orbit coupling is left out, which can move the gradients at and beside Au. In our tests it moved some heavy elements' by next to nothing, and Bi's in Bi₂Se₃ by over half.", "Where the asymmetry is near 1, the signs and Vzz's axis say little."], "structure": {"cell": {"a": 5.429, "b": 13.734, "c": 6.861, "beta": 108.64}, "sites": [["Ba", "2a", 0, 0, 0], ["Au", "2c", 0, 0, 0.5], ["Au", "8j", 0.0825, 0.3856, 0.2237], ["Au", "8j", 0.1348, 0.1789, 0.3366], ["Zn", "2d", 0, 0.5, 0.5], ["Zn", "4e", 0.25, 0.25, 0]], "relaxed_in": "r²SCAN", "starting_structure": "a calculated one from the Alexandria database"}, "values": {"sites": {"Au1": {"isomer_shift_mm_per_s": null, "quadrupole_splitting_mm_per_s": 2.47, "Vzz_1e21_V_per_m2": 23.3, "asymmetry": 0.1, "Vzz_axis": "at 60° to its shortest bond (to Zn)"}, "Au2": {"isomer_shift_mm_per_s": null, "quadrupole_splitting_mm_per_s": -1.09, "Vzz_1e21_V_per_m2": -10.2, "asymmetry": 0.21, "Vzz_axis": "at 37° to its shortest bond (to Zn)"}, "Au3": {"isomer_shift_mm_per_s": null, "quadrupole_splitting_mm_per_s": 1.36, "Vzz_1e21_V_per_m2": 11.5, "asymmetry": 0.83, "Vzz_axis": "towards a neighbouring Au"}}}, "ground_state": {"method": "r²SCAN", "program": "dft", "energy_above_hull_meV_per_atom": 33, "magnetic_order": "none"}, "notes_on_the_results": {"notes": ["The parameters are for atoms at rest. Velocities are for the γ ray of 77.3 keV. The splitting has the sign of eQVzz, for the ground level's tabulated quadrupole moment Q of +547 mb (Stone, IAEA, INDC(NDS)-0833, 2021). A site's number counts its element's sites in the structure's order.", "At Au1 the isomer shift comes out as +1.07 mm/s.", "At Au2 the isomer shift comes out as +1.72 mm/s.", "At Au3 the isomer shift comes out as +1.35 mm/s.", "By Löwdin's projections in the DFT code, Au1's d orbitals hold 9.75 electrons, and dxy + dx²−y² − (dxz + dyz)/2 − dz² is −0.01, with z along the axis of Vzz; Au2's d orbitals hold 9.76 electrons, and dxy + dx²−y² − (dxz + dyz)/2 − dz² is +0.02, with z along the axis of Vzz; Au3's d orbitals hold 9.78 electrons, and dxy + dx²−y² − (dxz + dyz)/2 − dz² is +0.01, with z along the axis of Vzz. These counts move charge from anions to cations, so they compare only between sites with like neighbours, and to about 0.03 electron. A positive imbalance makes Vzz more positive, but uneven p orbitals, which aren't counted, often outweigh it.", "The isomer shift is against a source in Pt, from the density at the nucleus by a straight line that is fitted to the measured shifts of 12 sites. It misses those by nearly a fifth of their range, so the shift isn't given as a value."]}, "run_times": {"this_property": ["r²SCAN single point with electric field gradients (13 atoms, 864 k-points): 2.4 min on 16 vCPUs (Intel Xeon).", "r²SCAN single point with electric field gradients on a coarser k-mesh as a check (13 atoms, 420 k-points): 1.9 min on 4 vCPUs (Intel Xeon).", "r²SCAN single point (13 atoms, 420 k-points): 51 s on 16 vCPUs (Intel Xeon).", "Together these used 60 vCPU-minutes."]}}